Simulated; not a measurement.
{"formula": "Li2O2", "space_group": "P-62m", "property": "second-order optical susceptibility", "method": {"name": "r²SCAN perturbation theory to third order, for the electrons at low frequency with the ions held", "program": "The DFT code, with our own scripts for the figures over directions", "known_error": "In our tests on 17 crystals with gaps over 1.5 eV in r²SCAN, a main entry was typically 15% from the one measured with infrared light and at worst 3 times it, in NaNO₂, and small entries were far rougher."}, "notes": ["The response has local fields but no excitons, and keeps r²SCAN's own gap, which is about 2.6 eV on its k-mesh, though a mesh can miss the band edges.", "d is half of χ⁽²⁾, in Voigt's notation with x along a and z along c. Symmetry, and Kleinman's at low frequency, gives the entries that aren't listed, and all change sign in the inverted crystal.", "A powder's d is Kurtz and Perry's root mean square over orientations, which ignores phase matching. The largest d is a size, without its sign.", "Miller's ratio is the powder's d over the cube of the mean linear susceptibility.", "The remaining notes are on the crystal's structure and ground state.", "The gap in r²SCAN is typically 20 to 30% too narrow, by our tests."], "caution": "The crystal's structure or ground state is in some doubt; see the notes after the results.", "structure": {"cell": {"a": 5.306, "c": 3.953}, "sites": [["Li", "3f", 0.311, 0, 0], ["Li", "3g", 0.6449, 0, 0.5], ["O", "2e", 0, 0, 0.3097], ["O", "4h", "1/3", "2/3", 0.1917]], "relaxed_in": "r²SCAN", "starting_structure": "a guess, made by putting other elements into another crystal's structure, and relaxing or resizing it with learned potentials"}, "values": {"powder_d_pm_per_V": 0.27, "largest_d_with_pump_and_harmonic_polarised_alike_pm_per_V": 0.39, "light_polarised_for_that_d": "along a", "d_pm_per_V": {"d11": -0.39}, "refractive_indices_for_light_polarised": {"across c": 1.547, "along c": 1.853}, "miller_ratio_pm_per_V": 0.051}, "ground_state": {"method": "r²SCAN", "program": "dft", "energy_above_hull_meV_per_atom": 14, "magnetic_order": "none"}, "notes_on_the_results": {"notes": ["The remaining notes are on the crystal's structure and ground state.", "The crystal lies 14 meV per atom above another structure of this formula, one from the Materials Project in space group P6_3/mmc."]}, "run_times": {"this_property": ["r²SCAN DFPT Raman tensors and χ⁽²⁾ with their ground state (12 atoms, 36 k-points, 288-point k-mesh for the density and further k-points of its own for the field's response): 35 s on 16 vCPUs (AMD EPYC)."]}}